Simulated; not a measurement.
{"formula": "ZrTa2", "space_group": "Fd-3m", "property": "plasma frequency and Fermi velocity", "method": {"name": "r²SCAN", "program": "The DFT code and BoltzTraP2 26.3.1", "known_error": "In our tests on 28 metals, its plasma frequencies missed the measured ones by 13% in the median and were mostly too high, most of all in the magnets Fe and FeSn, at 1.7 and 2.6 times the measured."}, "notes": ["BoltzTraP2 interpolated the bands from 969 irreducible k-points. The sums over the Fermi surface are at 300 K, without spin–orbit coupling. The plasma frequency is Drude's, unscreened. All electrons are taken to have one mean free path λ, which isn't calculated. Correlations that make electrons heavier are left out.", "These are the figures of the magnetic order that is given, and can change much with that order."], "caution": "The crystal's structure or ground state is in some doubt; see the notes after the results.", "structure": {"origin_choice": 2, "cell": {"a": 7.861}, "sites": [["Zr", "8a", 0.125, 0.125, 0.125], ["Ta", "16d", 0.5, 0.5, 0.5]], "relaxed_in": "r²SCAN", "starting_structure": "a calculated one from the Open Quantum Materials Database"}, "values": {"plasma_frequency_eV": 4.26, "rms_fermi_velocity_1e5_m_per_s": 2.73, "resistivity_times_mean_free_path_1e-16_ohm_m2": 8.18, "spin_polarisation_of_current_percent": -12}, "ground_state": {"method": "r²SCAN", "program": "dft", "energy_above_hull_meV_per_atom": 97, "magnetic_order": "ferromagnetic"}, "notes_on_the_results": {"notes": ["The mean plasma frequency is 2.82 eV for the majority spin and 3.20 eV for the minority spin, which add in squares. In these sums the two spins have 0.66 and 1.22 states per eV and atom, with root-mean-square velocities of 3.06 and 2.54 × 10⁵ m/s. With one relaxation time, the current's spin polarisation is 12%, in favour of the minority spin.", "The remaining notes are on the crystal's structure and ground state.", "Another structure of this formula, one built by analogy with a form of ZrV₂, in space group P6_3/mmc, lies 35 meV per atom below the crystal.", "DFT often gives a metal weak moments that the real one lacks, so this one's may not be real.", "Spin–orbit coupling takes the ground state's largest spin moment from 0.32 to 0.16 μB."]}, "run_times": {"this_property": ["r²SCAN single point with band energies, 2 runs (6 atoms, 9×9×9 k-mesh, spin-polarised): 11 s (bands at 35 k-points) and 13 s (bands at 72 k-points) on 4 vCPUs (AMD EPYC).", "r²SCAN single point with band energies, 7 runs (6 atoms, 9×9×9 k-mesh, spin-polarised): from 10 s (bands at 165 k-points) to 36 s (bands at 320 k-points) on 16 vCPUs (Intel Xeon), summing to 2.5 min.", "BoltzTraP2, band interpolation and Boltzmann transport, 5 runs (6 atoms, 14 bands): from 9 s (35 irreducible k-points) to 24 s (969 irreducible k-points) on 4 vCPUs (AMD EPYC), summing to 70 s.", "Together these used 47 vCPU-minutes."]}}